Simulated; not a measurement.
{"formula": "AgAu2Sn3", "space_group": "Pnma", "property": "orbital make-up of the electronic states", "method": {"name": "r²SCAN, with Löwdin's projections of the states", "program": "our DFT code", "known_error": "In our tests on 61 crystals, our DFT code and VASP agreed within 0.05 eV on a centre and 1 point on a share nine times in ten, but another choice of orbitals often changes a share by 10 to 60% of itself, and typically moves a centre by 0.1 eV, or by 0.3 for an early metal's d and 0.7 for a metal's p."}, "notes": ["Our DFT code projects the states on free atoms' orbitals, made orthogonal by Löwdin's method, and our own script averages over energy, so counts and shares are approximate.", "A shell's centre is the mean energy of the middle 80% of its filled states, over all its element's atoms, and its marks are the means around their 10% and 90% points. Its count includes its share of the bonds, so a formally empty shell has one too.", "Energies are from the Fermi level, and states are counted down to −12 eV, or −17 for Sn 5s and Sn 5p. A shell may have gaps between its marks, so its centre is a mean and needn't be a level. Weight in a distant band can pull a mark far out, and the centre too.", "Densities of states are of both spins, and are converged to about 5%, except beside narrow peaks and in dips. Those at the Fermi level are averaged over about 0.1 eV, so beside a steep edge they take in its tail.", "The rest of the states lies in shells that aren't named, such as most elements' outer s, or in no orbital, as between the atoms. Most metals' empty p shells aren't projected on, so their neighbours' counts and shares take in part of that weight.", "These states are calculated without spin–orbit coupling, which would split Au 5d and Sn 5p."], "caution": "The crystal's structure or ground state is in some doubt; see the notes after the results.", "structure": {"cell": {"a": 15.669, "b": 4.414, "c": 7.788}, "sites": [["Ag", "4c", 0.1032, 0.25, 0.0778], ["Au", "4c", 0.2959, 0.25, 0.0578], ["Au", "4c", 0.4902, 0.25, 0.7382], ["Sn", "4c", 0.0905, 0.25, 0.4605], ["Sn", "4c", 0.287, 0.25, 0.7029], ["Sn", "4c", 0.4037, 0.25, 0.3419]], "relaxed_in": "r²SCAN", "starting_structure": "a calculated one from the Alexandria database"}, "values": {"filled_shells": {"Ag 4d": {"electrons_per_atom": 9.8, "centre_eV": -5.26, "lower_mark_eV": -6.2, "upper_mark_eV": -3.9}, "Au 5d": {"electrons_per_atom": 9.6, "centre_eV": -5.04, "lower_mark_eV": -6.2, "upper_mark_eV": -3.7}, "Sn 5s": {"electrons_per_atom": 1.7, "centre_eV": -6.98, "lower_mark_eV": -9.7, "upper_mark_eV": -1.7}, "Sn 5p": {"electrons_per_atom": 2.6, "centre_eV": -3.43, "lower_mark_eV": -7.3, "upper_mark_eV": -0.6}}, "states_at_the_fermi_level_per_eV_per_atom": 0.33, "mean_states_per_eV_per_atom_in_ranges_from_the_fermi_level": {"−1.5 to 0 eV": 0.38, "−0.3 to 0 eV": 0.34, "0 to 0.3 eV": 0.37, "0 to 1.5 eV": 0.36}, "shares_at_the_fermi_level_percent": {"Sn 5p": 63, "Sn 5s": 11, "Au 5d": 9, "Ag 4d": 2, "the rest": 14}, "states_at_the_fermi_level_per_eV_per_atom_of_its_element": {"Ag 4d": 0.05, "Au 5d": 0.089, "Sn 5s": 0.075, "Sn 5p": 0.42}}, "ground_state": {"method": "r²SCAN", "program": "our DFT code", "energy_above_hull_meV_per_atom": 59, "magnetic_order": "none"}, "notes_on_the_results": {"notes": ["Within 1.5 eV of the Fermi level the density of states, per eV and atom and averaged over about 0.1 eV, is highest (0.44) at −0.70 eV. Within 1.5 eV of the Fermi level it is lowest (0.32) at −0.10 eV.", "The remaining notes are on the crystal's structure and ground state.", "The crystal's relaxation moved far from the starting structure."]}, "run_times": {"this_property": ["Our DFT code, r²SCAN single point with density of states (24 atoms, 120 k-points, 675-point k-mesh for the density of states): 2.3 min on 16 vCPUs (Intel Xeon)."]}}